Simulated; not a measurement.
{"formula": "HfAu3", "space_group": "Pmmn", "property": "relaxed structure and ground state", "method": {"name": "LAK", "program": "VASP 6.6.1", "in_general": "The crystal is relaxed with density functional theory in VASP, a plane-wave PAW code, using LAK, a meta-GGA functional, with spin. DFT starts from a learned potential's guess (PET-MAD or PET-OMat) where that lies near the starting structure, and from the starting structure too where the guess goes far. A few collinear magnetic orders are tried wherever a moment survives, and the relaxation keeps the starting symmetry unless such an order lowers it. All this is at 0 K, for perfectly ordered crystals, without zero-point energy, spin–orbit coupling, a Hubbard U or long-range dispersion forces. VASP gives the energies, forces and stresses, and our own optimiser moves the atoms and the cell, with the stress corrected for the finite cutoff."}, "structure": {"origin_choice": 2, "cell": {"a": 4.887, "b": 6.218, "c": 4.99}, "sites": [["Hf", "2a", 0.25, 0.25, 0.1624], ["Au", "2b", 0.25, 0.75, 0.1512], ["Au", "4e", 0.25, 0.5002, 0.6651]], "relaxed_in": "LAK", "starting_structure": "a calculated one from the Materials Project", "before_relaxation": {"space_group": "Pmmn", "origin_choice": 2, "cell": {"a": 4.835, "b": 6.029, "c": 4.912}, "sites": [["Hf", "2a", 0.25, 0.25, 0.1597], ["Au", "2b", 0.25, 0.75, 0.1541], ["Au", "4e", 0.25, 0.5019, 0.6632]]}}, "values": {"volume_Å3_per_atom": 18.95, "density_g_per_cm3": 16.85, "formation_energy_eV_per_atom": -0.379, "band_gap_eV": 0.0, "magnetic_order": "none"}, "notes_on_the_results": {"notes": ["Relaxed HfAu₃: space group Pmmn, 8 atoms in the primitive cell, 18.95 Å³ per atom, 16.85 g/cm³", "Neighbours: Hf has 12 Au at 2.90 to 3.11 Å [anticuboctahedron]. Au1 has 8 Au (2 at 2.88, 2 at 3.00 and 4 at 3.04 Å) and 4 Hf (2 at 2.90 and 2 at 3.11 Å) [anticuboctahedron]. Au2 has 8 Au at 2.88 to 3.11 Å and 4 Hf (1 at 2.93, 1 at 2.95 and 2 at 3.02 Å) [anticuboctahedron].", "Formation energy: −0.379 eV per atom, from hcp Hf (space group P6_3/mmc) and fcc Au (space group Fm-3m).", "Magnetism: no moments. No lower state came from starting with parallel spins.", "Band gap (LAK): none, so it is a metal. The density of states at the Fermi level, averaged over about 0.1 eV, is 0.43 per eV per atom."]}, "run_times": {"this_calculation": ["VASP, LAK single point, 3 runs (8 atoms, light settings): from 2.0 min (150 k-points) to 37 min (150 k-points, spin-polarised) on 4 vCPUs (Intel Xeon), summing to 51 min.", "VASP, LAK single point (8 atoms, 300 k-points): 97 s on 16 vCPUs (AMD EPYC).", "The learned potential PET-OMat, finite-difference Hessian to precondition DFT's relaxation, 2 runs (8 atoms): 14 s each on 4 vCPUs (AMD EPYC).", "VASP, LAK relaxation, 2 runs (8 atoms): 5.3 min (150 k-points, 5 steps) and 5.8 min (300 k-points, 3 steps) on 16 vCPUs.", "VASP, LAK single point with band energies (8 atoms, 300 k-points, bands at 170 k-points): 8.7 min on 16 vCPUs (AMD EPYC).", "Together these used 9.1 vCPU-hours."]}}